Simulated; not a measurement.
{"formula": "ScHf2Si2", "space_group": "P4/mbm", "property": "relaxed structure and formation energy", "method": {"name": "r²SCAN", "program": "dft", "known_error": "On alloys and other crystals with few anions or none in our tests, it missed measured formation enthalpies by 0.05 eV per atom and volumes by 1.5% on average. Its competing phases and elements may have used any of our builds. Put on one zero, their energies agreed within 0.13 meV per atom in nine of ten, but about one magnetic run in fifty ended in another state."}, "notes": ["A learned potential took the relaxation's first steps, and DFT finished it. No distortion of lower symmetry was looked for, except any that an order of spins or orbitals brings, so the crystal may be unstable against one.", "The values with spin–orbit coupling rest on a further run, with no atom moved and the spins started along c. All the others leave it out.", "The hull is built from a list of measured and predicted phases of these elements, in the same method. Most of those were relaxed by a learned potential and then loosely by DFT, which in a few left the potential's cell as it was.", "In our tests the cohesive energies of 22 transition metals missed by 0.4 eV per atom on average, and a compound carries its elements' errors in proportion.", "The states at the Fermi level are averaged over about 0.1 eV.", "The formation energy is relative to hcp Sc (ferromagnetic in r²SCAN, unlike the real metal; the moments lower that metal by about 40 meV per Sc atom), hcp Hf and diamond Si.", "Our list of phases has no other structure of this formula, so none was compared."], "caution": "Some of these results are doubtful; see the notes after them.", "values": {"formation_energy_eV_per_atom": -0.782, "energy_above_hull_meV_per_atom": 54, "cohesive_energy_eV_per_atom": 6.0, "band_gap_eV": 0.0, "states_at_fermi_level_per_eV_per_atom": 0.64, "unenhanced_sommerfeld_coefficient_mJ_per_K2_per_mol_of_atoms": 1.51, "density_g_per_cm3": 8.36, "volume_Å3_per_atom": 18.2, "magnetic_order": "ferromagnetic", "kind_of_order_is_decided_in_this_method": false, "net_moment_μB_per_formula_unit": 0.7, "formation_energy_with_spin_orbit_eV_per_atom": -0.784, "band_gap_with_spin_orbit_eV": 0.0, "states_at_fermi_level_with_spin_orbit_per_eV_per_atom": 0.7, "dimensions_of_bonding": 3, "is_polar": false, "nearest_neighbours_Å": {"Si–Si": 2.46, "Hf–Si": 2.75, "Sc–Si": 2.78}, "neighbours": {"Sc": "4 Si at 2.78 Å, 8 Hf at 3.19 Å and 2 Sc at 3.69 Å", "Hf": "6 Si (2 at 2.75 and 4 at 2.79 Å), 4 Sc at 3.19 Å and 7 Hf (1 at 3.39, 4 at 3.68 and 2 at 3.69 Å)", "Si": "1 Si at 2.46 Å, 6 Hf (2 at 2.75 and 4 at 2.79 Å) and 2 Sc at 2.78 Å"}, "lowest_mixture_of_other_formulas": [{"formula": "Hf3Si2", "space_group": "P4/mbm", "share_of_atoms": 0.667, "formation_energy_eV_per_atom": -0.843, "structure_is_from": "the Materials Project"}, {"formula": "Sc5Si3", "space_group": "P6_3/mcm", "share_of_atoms": 0.267, "formation_energy_eV_per_atom": -0.81, "structure_is_from": "the Materials Project"}, {"formula": "ScSi", "space_group": "Cmcm", "share_of_atoms": 0.067, "formation_energy_eV_per_atom": -0.87, "structure_is_from": "the Materials Project"}], "energy_above_that_mixture_meV_per_atom": 54}, "structure": {"cell": {"a": 7.018, "c": 3.695}, "sites": [["Sc", "2a", 0, 0, 0], ["Hf", "4h", 0.1709, 0.6709, 0.5], ["Si", "4g", 0.3759, 0.8759, 0]], "relaxed_in": "r²SCAN", "before_relaxation": {"source": "a calculated one from the Alexandria database", "space_group": "P4/mbm", "cell": {"a": 7.042, "c": 3.694}, "sites": [["Sc", "2a", 0, 0, 0], ["Hf", "4h", 0.1715, 0.6715, 0.5], ["Si", "4g", 0.376, 0.876, 0]]}}, "notes_on_the_results": {"notes": ["The magnetic order is undecided, since a rougher run with opposed spins, which are slight within the atomic spheres, ended near or below parallel spins and wasn't followed up. DFT often gives a metal weak moments that the real one lacks, so this one's may not be real."]}, "run_times": {"relaxation_and_ground_state": ["The learned potential PET-MAD, first guess at the structure, which DFT may not use (10 atoms): 8 s on 4 vCPUs (Intel Xeon).", "r²SCAN single point, 8 runs (10 atoms): from 9 s (180 k-points, light settings) to 34 s (450 k-points, spin-polarised) on 4 vCPUs (AMD EPYC), summing to 2.4 min.", "r²SCAN single point, 7 runs (spin-polarised, light settings): from 19 s (20 atoms, 96 k-points) to 3.5 min (40 atoms, 54 k-points) on 16 vCPUs (AMD EPYC), summing to 6.0 min.", "r²SCAN relaxation (10 atoms, 216 k-points, spin-polarised, 5 steps): 15 s on 16 vCPUs (AMD EPYC).", "r²SCAN single point with band energies (10 atoms, 450 k-points, bands at 138 k-points, spin-polarised): 22 s on 16 vCPUs (AMD EPYC).", "r²SCAN single point with density of states (10 atoms, 108 k-points, 864-point k-mesh for the density of states, spin-polarised): 12 s on 16 vCPUs (AMD EPYC).", "r²SCAN+SOC single point with density of states (10 atoms, 108 k-points, 864-point k-mesh for the density of states): 35 s on 16 vCPUs (AMD EPYC).", "Together these used 2.2 vCPU-hours."]}}